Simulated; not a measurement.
{"formula": "MgTiIn2", "space_group": "P4/mmm", "property": "orbital make-up of the electronic states", "method": {"name": "r²SCAN, with Löwdin's projections of the states", "program": "our DFT code", "known_error": "In our tests on 61 crystals, our DFT code and VASP agreed within 0.05 eV on a centre and 1 point on a share nine times in ten, but another choice of orbitals often changes a share by 10 to 60% of itself, and typically moves a centre by 0.1 eV, or by 0.3 for an early metal's d and 0.7 for a metal's p."}, "notes": ["Our DFT code projects the states on free atoms' orbitals, made orthogonal by Löwdin's method, and our own script averages over energy, so counts and shares are approximate.", "A shell's centre is the mean energy of the middle 80% of its filled states, over all its element's atoms, and its marks are the means around their 10% and 90% points. Its count includes its share of the bonds, so a formally empty shell has one too.", "Energies are from the Fermi level, and states are counted down to −17 eV. A shell may have gaps between its marks, so its centre is a mean and needn't be a level. Weight in a distant band can pull a mark far out, and the centre too.", "Densities of states are of both spins, and are converged to about 5%, except beside narrow peaks and in dips. Those at the Fermi level are averaged over about 0.1 eV, so beside a steep edge they take in its tail.", "The rest of the states lies in shells that aren't named, such as most elements' outer s, or in no orbital, as between the atoms. Most metals' empty p shells aren't projected on, so their neighbours' counts and shares take in part of that weight.", "These states are calculated without spin–orbit coupling, which would split In 5p.", "The remaining notes are on the crystal's structure and ground state.", "r²SCAN can give a metal moments that are too large, or that the real one lacks, and can choose the wrong order."], "values": {"filled_shells": {"Ti 3d": {"electrons_per_atom": 3.1, "centre_eV": -1.53, "lower_mark_eV": -3.9, "upper_mark_eV": -0.4}, "In 5s": {"electrons_per_atom": 1.2, "centre_eV": -6.25, "lower_mark_eV": -9.0, "upper_mark_eV": -2.7}, "In 5p": {"electrons_per_atom": 2.6, "centre_eV": -3.31, "lower_mark_eV": -7.2, "upper_mark_eV": -1.1}}, "states_at_the_fermi_level_per_eV_per_atom": 0.22, "mean_states_per_eV_per_atom_in_ranges_from_the_fermi_level": {"−1.5 to 0 eV": 0.48, "−0.3 to 0 eV": 0.27, "0 to 0.3 eV": 0.25, "0 to 1.5 eV": 0.86}, "shares_at_the_fermi_level_percent": {"Ti 3d": 61, "In 5p": 29, "In 5s": 4, "the rest": 7}, "states_at_the_fermi_level_per_eV_per_atom_of_its_element": {"Ti 3d": 0.55, "In 5s": 0.016, "In 5p": 0.13}}, "structure": {"cell": {"a": 4.393, "c": 4.206}, "sites": [["Mg", "1a", 0, 0, 0], ["Ti", "1c", 0.5, 0.5, 0], ["In", "2e", 0, 0.5, 0.5]], "relaxed_in": "r²SCAN", "starting_structure": "a calculated one from the Alexandria database"}, "ground_state": {"method": "r²SCAN", "program": "our DFT code", "energy_above_hull_meV_per_atom": 0, "magnetic_order": "antiferromagnetic"}, "notes_on_the_results": {"notes": ["Within 1.5 eV of the Fermi level the density of states, per eV and atom and averaged over about 0.1 eV, is highest (1.25) at +1.05 eV. Within 1.5 eV of the Fermi level it is lowest (0.22) at the Fermi level."]}, "run_times": {"this_property": ["Our DFT code, r²SCAN single point with density of states (8 atoms, 324 k-points, 1,936-point k-mesh for the density of states, spin-polarised): 21 s on 16 vCPUs (AMD EPYC)."]}}